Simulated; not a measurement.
{"formula": "ScHf4Zn5", "space_group": "P4/mmm", "property": "Bader charges", "method": {"name": "r²SCAN, with Bader's analysis of the density", "program": "our DFT code", "known_error": "In our tests on over 100 crystals, our DFT code's and VASP's mean charges of an element differed by 0.01 e in the median, and by about 0.3 e at most, in perchlorates, where our DFT code's match a calculation with all the electrons."}, "notes": ["Sites are numbered by element in the order of the structure's list, and are given only where an element's atoms differ by 0.05 e or more.", "A Bader charge is not an oxidation state: in a salt it's usually smaller, and in an alloy it also counts how the atoms share the space.", "Our own script averages the atoms' charges, and gives any maximum of the density on a bond between two like atoms of a non-metal or metalloid to those atoms.", "Electrons between the atoms, as in an electride, count as an atom's unless the density has a maximum there.", "The values leave out spin–orbit coupling."], "structure": {"cell": {"a": 3.284, "c": 16.478}, "sites": [["Sc", "1a", 0, 0, 0], ["Hf", "2g", 0, 0, 0.2015], ["Hf", "2g", 0, 0, 0.4007], ["Zn", "1d", 0.5, 0.5, 0.5], ["Zn", "2h", 0.5, 0.5, 0.1015], ["Zn", "2h", 0.5, 0.5, 0.3013]], "relaxed_in": "r²SCAN", "starting_structure": "a calculated one from the Alexandria database"}, "values": {"mean_charges_e": {"Sc": 1.43, "Hf": 1.06, "Zn": -1.14}, "charges_of_unlike_sites_e": {"Zn1": -1.06, "Zn2": -1.24, "Zn3": -1.07}, "mean_basin_volumes_Å3": {"Sc": 12.0, "Hf": 16.8, "Zn": 19.7}}, "ground_state": {"method": "r²SCAN", "program": "our DFT code", "energy_above_hull_meV_per_atom": 16, "magnetic_order": "none"}, "run_times": {"this_property": ["Our DFT code, r²SCAN single point with Bader charges (10 atoms, 484 k-points): 27 s on 4 vCPUs (AMD EPYC)."]}}